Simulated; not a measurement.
{"formula": "SrLa2TiN4", "space_group": "Cmcm", "property": "Bader charges", "method": {"name": "r²SCAN, with Bader's analysis of the density", "program": "our DFT code", "known_error": "In our tests on over 100 crystals, our DFT code's and VASP's mean charges of an element differed by 0.01 e in the median, and by about 0.3 e at most, in perchlorates, where our DFT code's match a calculation with all the electrons."}, "notes": ["Sites are numbered by element in the order of the structure's list, and are given only where an element's atoms differ by 0.05 e or more.", "A Bader charge is not an oxidation state: in a salt it's usually smaller, and in an alloy it also counts how the atoms share the space.", "Our own script averages the atoms' charges, and gives any maximum of the density on a bond between two like atoms of a non-metal or metalloid to those atoms.", "The remaining notes are on the crystal's structure and ground state.", "The gap in r²SCAN is typically 20 to 30% too narrow, by our tests."], "structure": {"cell": {"a": 3.636, "b": 12.44, "c": 12.525}, "sites": [["Sr", "4c", 0, 0.1075, 0.25], ["La", "8f", 0, 0.3706, 0.0387], ["Ti", "4c", 0, 0.8288, 0.25], ["N", "4a", 0, 0, 0], ["N", "4c", 0, 0.4049, 0.25], ["N", "8f", 0, 0.2612, 0.6305]], "relaxed_in": "r²SCAN", "starting_structure": "a calculated one from the Alexandria database"}, "values": {"mean_charges_e": {"Sr": 1.51, "La": 1.84, "Ti": 1.88, "N": -1.76}, "charges_of_unlike_sites_e": {"N1": -1.8, "N2": -1.8, "N3": -1.73}, "mean_basin_volumes_Å3": {"Sr": 19.8, "La": 19.7, "Ti": 8.9, "N": 18.4}}, "ground_state": {"method": "r²SCAN", "program": "our DFT code", "energy_above_hull_meV_per_atom": 99, "magnetic_order": "none"}, "run_times": {"this_property": ["Our DFT code, r²SCAN single point with Bader charges (16 atoms, 180 k-points): 31 s on 4 vCPUs (AMD EPYC)."]}}